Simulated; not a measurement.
{"formula": "Ni3Pt2Zn4", "space_group": "C2/m", "property": "relaxed structure and formation energy", "method": {"name": "r²SCAN", "program": "dft", "known_error": "On alloys and other crystals with few anions or none in our tests, it missed measured formation enthalpies by 0.05 eV per atom and volumes by 1.5% on average. Its competing phases and elements may have used any of our builds. Put on one zero, their energies agreed within 0.13 meV per atom in nine of ten, but about one magnetic run in fifty ended in another state."}, "notes": ["A learned potential took the relaxation's first steps, and DFT finished it. No distortion of lower symmetry was looked for, except any that an order of spins or orbitals brings, so the crystal may be unstable against one.", "The values with spin–orbit coupling rest on a further run, with no atom moved. All the others leave it out.", "The hull is built from a list of measured and predicted phases of these elements, in the same method. Most of those were relaxed by a learned potential and then loosely by DFT, which in a few left the potential's cell as it was.", "In our tests the cohesive energies of 22 transition metals missed by 0.4 eV per atom on average, and a compound carries its elements' errors in proportion.", "The states at the Fermi level are averaged over about 0.1 eV.", "A label such as Ni1 counts that element's sites, in the structure's order.", "The formation energy is relative to ferromagnetic fcc Ni, fcc Pt and hcp Zn.", "Our list of phases has no other structure of this formula, so none was compared."], "values": {"formation_energy_eV_per_atom": -0.343, "energy_above_hull_meV_per_atom": 60, "cohesive_energy_eV_per_atom": 3.81, "band_gap_eV": 0.0, "states_at_fermi_level_per_eV_per_atom": 0.47, "unenhanced_sommerfeld_coefficient_mJ_per_K2_per_mol_of_atoms": 1.11, "density_g_per_cm3": 12.02, "volume_Å3_per_atom": 12.71, "magnetic_order": "none", "formation_energy_with_spin_orbit_eV_per_atom": -0.334, "band_gap_with_spin_orbit_eV": 0.0, "states_at_fermi_level_with_spin_orbit_per_eV_per_atom": 0.48, "dimensions_of_bonding": 3, "is_polar": false, "nearest_neighbours_Å": {"Ni–Ni": 2.51, "Ni–Zn": 2.52, "Ni–Pt": 2.59}, "neighbours": {"Ni1": "8 Zn (4 at 2.59, 2 at 2.61 and 2 at 2.64 Å) and 4 Pt at 2.69 Å [cuboctahedron]", "Ni2": "3 Ni (1 at 2.51 and 2 at 2.64 Å), 6 Zn at 2.52 to 2.62 Å and 3 Pt (1 at 2.59 and 2 at 2.65 Å) [cuboctahedron]", "Pt": "5 Ni (1 at 2.59, 2 at 2.65 and 2 at 2.69 Å) and 7 Zn (5 at 2.60, 1 at 2.61 and 1 at 2.63 Å) [cuboctahedron]", "Zn1": "6 Ni at 2.52 to 2.64 Å, 3 Zn (1 at 2.53 and 2 at 2.72 Å) and 3 Pt (2 at 2.60 and 1 at 2.63 Å) [cuboctahedron]", "Zn2": "4 Ni (2 at 2.59, 1 at 2.60 and 1 at 2.61 Å), 4 Pt (3 at 2.60 and 1 at 2.61 Å) and 4 Zn (2 at 2.69 and 2 at 2.72 Å) [cuboctahedron]"}, "shortest_distances_of_other_pairs_Å": {"Pt–Pt": 3.79}, "lowest_mixture_of_other_formulas": [{"formula": "NiPtZn2", "space_group": "I4/mmm", "share_of_atoms": 0.889, "formation_energy_eV_per_atom": -0.454, "structure_is_from": "OQMD"}, {"formula": "Ni", "share_of_atoms": 0.111}], "energy_above_that_mixture_meV_per_atom": 60}, "structure": {"cell": {"a": 8.058, "b": 3.791, "c": 7.801, "beta": 106.24}, "sites": [["Ni", "2a", 0, 0, 0], ["Ni", "4i", 0.338, 0, 0.4459], ["Pt", "4i", 0.3266, 0, 0.775], ["Zn", "4i", 0.0123, 0, 0.3421], ["Zn", "4i", 0.3374, 0, 0.1121]], "relaxed_in": "r²SCAN", "before_relaxation": {"source": "a calculated one from the Alexandria database", "space_group": "C2/m", "cell": {"a": 8.173, "b": 3.832, "c": 7.915, "beta": 106.14}, "sites": [["Ni", "2a", 0, 0, 0], ["Ni", "4i", 0.3372, 0, 0.4456], ["Pt", "4i", 0.3265, 0, 0.7748], ["Zn", "4i", 0.0121, 0, 0.3417], ["Zn", "4i", 0.3376, 0, 0.1117]]}}, "notes_on_the_results": {"notes": ["No lower state came from starting with parallel or opposed spins. The first, coarse run had moments, which died in the relaxation."]}, "run_times": {"relaxation_and_ground_state": ["The learned potential PET-OMat, first guess at the structure, which DFT may not use (9 atoms): 10 s on 4 vCPUs (AMD EPYC).", "r²SCAN single point, 8 runs (9 atoms): from 13 s (288 k-points, light settings) to 45 s (288 k-points, spin-polarised, light settings) on 4 vCPUs (AMD EPYC), summing to 3.3 min.", "r²SCAN single point, 4 runs: from 8 s (9 atoms, 768 k-points) to 22 s (18 atoms, 160 k-points, spin-polarised, light settings) on 16 vCPUs (AMD EPYC), summing to 65 s.", "r²SCAN relaxation, 3 runs (9 atoms): from 18 s (768 k-points, 5 steps) to 25 s (320 k-points, spin-polarised, 7 steps) on 16 vCPUs (AMD EPYC), summing to 65 s.", "r²SCAN single point with band energies (9 atoms, 384 k-points, bands at 546 k-points): 15 s on 16 vCPUs (AMD EPYC).", "r²SCAN single point with density of states (9 atoms, 192 k-points, 1,536-point k-mesh for the density of states): 9 s on 16 vCPUs (AMD EPYC).", "r²SCAN+SOC single point with density of states (9 atoms, 192 k-points, 1,536-point k-mesh for the density of states): 32 s on 16 vCPUs (AMD EPYC).", "Together these used 63 vCPU-minutes."]}}